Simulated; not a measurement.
{"formula": "RbBaAsS4", "space_group": "P2_1/m", "property": "band gap", "method": {"name": "HSE06, without phonons or spin–orbit coupling, but for the values that name the coupling", "program": "dft", "known_error": "In our tests on 150 semiconductors to which it gave 1 to 4 eV, HSE06 missed the measured gap by 0.3 eV on average, and was up to about 1 eV too narrow in ionic ones."}, "notes": ["Coordinates of k are in the reciprocal axes of the conventional cell."], "structure": {"cell": {"a": 6.714, "b": 6.849, "c": 9.3, "beta": 108.32}, "sites": [["Rb", "2e", 0.1904, 0.25, 0.4189], ["Ba", "2e", 0.2811, 0.25, 0.9633], ["As", "2e", 0.6836, 0.25, 0.7862], ["S", "2e", 0.8379, 0.25, 0.0332], ["S", "2e", 0.9042, 0.25, 0.6615], ["S", "4f", 0.517, 0.0039, 0.2627]], "relaxed_in": "r²SCAN+rVV10", "starting_structure": "a calculated one from the Alexandria database"}, "values": {"band_gap_eV": 2.92, "gap_type": "direct", "valence_top_at": "zone-boundary point k = (0.5, 0, 0)", "conduction_bottom_at": "zone-boundary point k = (0.5, 0, 0)", "least_direct_gap_eV": 2.92, "band_gap_with_spin_orbit_eV": 2.92}, "ground_state": {"method": "r²SCAN+rVV10", "program": "dft", "energy_above_hull_meV_per_atom": 0, "band_gap_eV": 2.14, "magnetic_order": "none"}, "notes_on_the_results": {"notes": ["Spin–orbit coupling doesn't change the gap in r²SCAN on this structure, and so is taken not to change HSE06's."]}, "run_times": {"this_property": ["HSE06 single point with band energies (14 atoms, 24 k-points, bands at 3 k-points): 15 s on 16 vCPUs (AMD EPYC).", "r²SCAN single point, 2 runs (14 atoms): 9 s (24 k-points) and 17 s (96 k-points) on 4 vCPUs (AMD EPYC).", "r²SCAN single point with band energies (14 atoms, 24 k-points, bands at 85 k-points): 13 s on 16 vCPUs (AMD EPYC).", "r²SCAN single point with band energies, 2 runs (14 atoms, 24 k-points): 11 s (bands at 10 k-points) and 18 s (bands at 23 k-points) on 4 vCPUs (AMD EPYC).", "r²SCAN+SOC single point with band energies (14 atoms, 24 k-points, with a search for the band edges over many further k-points): 22 s on 16 vCPUs (Intel Xeon).", "Together these used 17 vCPU-minutes.", "Of these, the runs added for a study of the band edges with spin–orbit coupling (methods run: r²SCAN, r²SCAN+SOC) used 13 vCPU-minutes.", "A calculation may also rest on runs that weren't added for it."]}}